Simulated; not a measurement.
{"formula": "OsOF4", "space_group": "P2_12_12_1", "property": "band gap", "method": {"name": "HSE06, without phonons or spin–orbit coupling, but for the values that name the coupling", "program": "dft", "known_error": "In our tests on 13 compounds of Ru, Rh or Os without moments, to which it gave under 2.3 eV, HSE06's gap was always wider than the measured one, by 0.35 eV on average."}, "notes": ["If this gap lies between the filled and the empty d levels of Os, excitations within that shell can absorb light far below it.", "The change that spin–orbit coupling makes to the gap is from HSE06 made self-consistent with it.", "The remaining notes are on the crystal's structure and ground state.", "A real form can lie above another if it is made at high pressure or temperature. DFT can also misrank two forms, as r²SCAN puts rutile above anatase, and hcp Co above bcc."], "structure": {"cell": {"a": 5.401, "b": 9.471, "c": 12.445}, "sites": [["Os", "4a", 0.114, 0.2318, 0.2942], ["Os", "4a", 0.1497, 0.4828, 0.988], ["O", "4a", 0.0792, 0.5735, 0.5297], ["O", "4a", 0.1445, 0.819, 0.2282], ["F", "4a", 0.0657, 0.8436, 0.464], ["F", "4a", 0.1094, 0.1022, 0.5488], ["F", "4a", 0.0909, 0.5749, 0.1356], ["F", "4a", 0.1288, 0.1124, 0.1756], ["F", "4a", 0.1365, 0.4021, 0.8519], ["F", "4a", 0.1551, 0.3437, 0.4327], ["F", "4a", 0.1296, 0.869, 0.8573], ["F", "4a", 0.1556, 0.651, 0.7291]], "relaxed_in": "r²SCAN+rVV10", "starting_structure": "a calculated one from the Materials Project"}, "values": {"band_gap_eV": 2.51, "gap_type": "direct", "valence_top_at": "Γ", "conduction_bottom_at": "Γ", "least_direct_gap_eV": 2.51, "band_gap_with_spin_orbit_eV": 2.55, "least_direct_gap_with_spin_orbit_eV": 2.55}, "ground_state": {"method": "r²SCAN+rVV10", "program": "dft", "energy_above_hull_meV_per_atom": 60, "band_gap_eV": 0.95, "band_gap_with_spin_orbit_eV": 0.97, "magnetic_order": "none"}, "notes_on_the_results": {"notes": ["The remaining notes are on the crystal's structure and ground state.", "The crystal lies 60 meV per atom above another structure of this formula, one built by analogy with a form of WOF₄, in space group C2/m."]}, "run_times": {"this_property": ["HSE06 single point with band energies (48 atoms, 45 k-points, bands at 7 k-points): 2.4 min on 32 vCPUs (AMD EPYC).", "HSE06 single point (48 atoms, 8 k-points): 31 s on 16 vCPUs (AMD EPYC).", "HSE06+SOC single point (48 atoms, 8 k-points): 4.6 min on 32 vCPUs (AMD EPYC).", "Together these used 3.9 vCPU-hours."]}}